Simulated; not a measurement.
{"formula": "AuZr6N4", "space_group": "Cmcm", "property": "plasma frequency and Fermi velocity", "method": {"name": "r²SCAN", "program": "The DFT code and BoltzTraP2 26.3.1", "known_error": "In our tests on 28 metals, its plasma frequencies missed the measured ones by 13% in the median and were mostly too high, most of all in the magnets Fe and FeSn, at 1.7 and 2.6 times the measured."}, "notes": ["BoltzTraP2 interpolated the bands from 342 irreducible k-points. The sums over the Fermi surface are at 300 K, without spin–orbit coupling. The plasma frequency is Drude's, unscreened. All electrons are taken to have one mean free path λ, which isn't calculated. Correlations that make electrons heavier are left out."], "structure": {"cell": {"a": 3.331, "b": 11.124, "c": 17.317}, "sites": [["Au", "4c", 0, 0.1573, 0.25], ["Zr", "4a", 0, 0, 0], ["Zr", "4c", 0, 0.8552, 0.25], ["Zr", "8f", 0, 0.2777, 0.0785], ["Zr", "8f", 0, 0.4646, 0.6469], ["N", "8f", 0, 0.0951, 0.6204], ["N", "8f", 0, 0.3609, 0.5389]], "relaxed_in": "r²SCAN", "starting_structure": "a calculated one from the Alexandria database"}, "values": {"plasma_frequency_eV": 3.0, "rms_fermi_velocity_1e5_m_per_s": 3.64, "resistivity_times_mean_free_path_1e-16_ohm_m2": 21.9, "lowest_plasma_frequency_eV": 2.44, "highest_plasma_frequency_eV": 3.49, "resistivity_times_mean_free_path_along_best_axis_1e-16_ohm_m2": 16.4, "resistivity_times_mean_free_path_along_worst_axis_1e-16_ohm_m2": 30.8}, "ground_state": {"method": "r²SCAN", "program": "dft", "energy_above_hull_meV_per_atom": 32, "magnetic_order": "none"}, "notes_on_the_results": {"notes": ["The plasma frequency is 3.49 eV along a, 2.99 along b and 2.44 along c, with a root mean square of 3.00. On their own k-mesh, these sums have 0.38 states per eV and atom at the Fermi level.", "The resistivity times λ is 16.4 × 10⁻¹⁶ Ω m² along a, 22.9 along b and 30.8 along c, with a harmonic mean of 21.9."]}, "run_times": {"this_property": ["r²SCAN single point with band energies, 5 runs (22 atoms, 160 k-points): from 25 s (bands at 143 k-points) to 92 s (bands at 320 k-points) on 16 vCPUs, summing to 5.1 min.", "BoltzTraP2, band interpolation and Boltzmann transport, 3 runs (22 atoms, 11 bands): from 3 s (72 irreducible k-points) to 5 s (342 irreducible k-points) on 4 vCPUs (AMD EPYC), summing to 12 s.", "Together these used 83 vCPU-minutes."]}}